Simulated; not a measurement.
{"formula": "Ca3Co4Sn4", "space_group": "I-43m", "property": "orbital make-up of the electronic states", "method": {"name": "r²SCAN, with Löwdin's projections of the states", "program": "our DFT code", "known_error": "In our tests on 61 crystals, our DFT code and VASP agreed within 0.05 eV on a centre and 1 point on a share nine times in ten, but another choice of orbitals often changes a share by 10 to 60% of itself, and typically moves a centre by 0.1 eV, or by 0.3 for an early metal's d and 0.7 for a metal's p."}, "notes": ["Our DFT code projects the states on free atoms' orbitals, made orthogonal by Löwdin's method, and our own script averages over energy, so counts and shares are approximate.", "A shell's centre is the mean energy of the middle 80% of its filled states, over all its element's atoms, and its marks are the means around their 10% and 90% points. Its count includes its share of the bonds, so a formally empty shell has one too.", "Energies are from the Fermi level, and states are counted down to −12 eV, or −17 for Sn 5s and Sn 5p. A shell may have gaps between its marks, so its centre is a mean and needn't be a level. Weight in a distant band can pull a mark far out, and the centre too.", "Densities of states are of both spins, and are converged to about 5%, except beside narrow peaks and in dips. Those at the Fermi level are averaged over about 0.1 eV, so beside a steep edge they take in its tail.", "The rest of the states lies in shells that aren't named, such as most elements' outer s, or in no orbital, as between the atoms. Most metals' empty p shells aren't projected on, so their neighbours' counts and shares take in part of that weight.", "The empty d shell of Ca is projected on for the shares, and not for the counts.", "The d shell of Ca is wide enough to take in part of the neighbours' states, so its weight at the Fermi level can be too high.", "These states are calculated without spin–orbit coupling, which would split Sn 5p.", "The remaining notes are on the crystal's structure and ground state.", "r²SCAN puts the magnetic metals Cr, Fe and Co too low in energy beside many of their compounds, so one that has been made can seem unstable, most of all where that element is among its competing phases.", "r²SCAN can give a metal moments that are too large, or that the real one lacks, and can choose the wrong order."], "structure": {"cell": {"a": 7.717}, "sites": [["Ca", "6b", 0, 0.5, 0.5], ["Co", "8c", 0.1166, 0.1166, 0.1166], ["Sn", "8c", 0.3014, 0.3014, 0.3014]], "relaxed_in": "r²SCAN", "starting_structure": "a calculated one from the Alexandria database"}, "values": {"filled_shells": {"Co 3d": {"electrons_per_atom": 8.0, "centre_eV": -1.71, "lower_mark_eV": -3.3, "upper_mark_eV": -0.3}, "Sn 5s": {"electrons_per_atom": 1.6, "centre_eV": -7.71, "lower_mark_eV": -9.0, "upper_mark_eV": -4.2}, "Sn 5p": {"electrons_per_atom": 3.4, "centre_eV": -2.64, "lower_mark_eV": -4.6, "upper_mark_eV": -0.7}}, "states_at_the_fermi_level_per_eV_per_atom": 0.78, "mean_states_per_eV_per_atom_in_ranges_from_the_fermi_level": {"−1.5 to 0 eV": 1.14, "−0.3 to 0 eV": 1.17, "0 to 0.3 eV": 0.47, "0 to 1.5 eV": 0.56}, "shares_at_the_fermi_level_percent": {"Co 3d": 60, "Sn 5p": 20, "Ca 3d": 12, "Sn 5s": 1, "the rest": 6}, "states_at_the_fermi_level_per_eV_per_atom_of_its_element": {"Ca 3d": 0.35, "Co 3d": 1.3, "Sn 5s": 0.025, "Sn 5p": 0.44}}, "ground_state": {"method": "r²SCAN", "program": "our DFT code", "energy_above_hull_meV_per_atom": 160, "magnetic_order": "antiferromagnetic"}, "notes_on_the_results": {"notes": ["Within 1.5 eV of the Fermi level the density of states, per eV and atom and averaged over about 0.1 eV, is highest (1.51) at −1.35 eV. It stays above half of that from −1.53 to −0.98 eV, which reaches beyond those 1.5 eV. Within 1.5 eV of the Fermi level it is lowest (0.32) at +1.00 eV."]}, "run_times": {"this_property": ["Our DFT code, r²SCAN single point with density of states, 2 runs (22 atoms, 5×5×5 k-mesh, 9×9×9 k-mesh for the density of states, spin-polarised): 77 to 97 s each on 16 vCPUs (AMD EPYC).", "Of these, the runs added for the analysis of the shells (methods run: r²SCAN) used 26 vCPU-minutes.", "Of these, the runs added for the analysis of the Fermi level (methods run: r²SCAN) used 21 vCPU-minutes.", "A calculation may also rest on runs that weren't added for it."]}}